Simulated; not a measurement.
{"formula": "KLiMnS2", "space_group": "I-4m2", "property": "orbital make-up of the electronic states", "method": {"name": "r²SCAN, with Löwdin's projections of the states", "program": "our DFT code", "known_error": "In our tests on 61 crystals, our DFT code and VASP agreed within 0.05 eV on a centre and 1 point on a share nine times in ten, but another choice of orbitals often changes a share by 10 to 60% of itself, and typically moves a centre by 0.1 eV, or by 0.3 for an early metal's d and 0.7 for a metal's p."}, "notes": ["Our DFT code projects the states on free atoms' orbitals, made orthogonal by Löwdin's method, and our own script averages over energy, so counts and shares are approximate.", "A shell's centre is the mean energy of the middle 80% of its filled states, over all its element's atoms, and its marks are the means around their 10% and 90% points. Its count includes its share of the bonds, so a formally empty shell has one too.", "Energies are from the valence-band top, and states are counted down to −12 eV, or −17 for K 3p and S 3p. A shell may have gaps between its marks, so its centre is a mean and needn't be a level. Weight in a distant band can pull a mark far out, and the centre too.", "The shares of the highest filled and the lowest empty state are means over any states that are degenerate with them. Those within 0.3 eV can differ, since a flatter band nearby can outweigh that state.", "The rest of the states lies in shells that aren't named, such as most elements' outer s, or in no orbital, as between the atoms. Most metals' empty p shells aren't projected on, so their neighbours' counts and shares take in part of that weight.", "The remaining notes are on the crystal's structure and ground state.", "r²SCAN can choose the wrong magnetic order, or give one to a crystal that really has none."], "caution": "The crystal's structure or ground state is in some doubt; see the notes after the results.", "values": {"filled_shells": {"K 3p": {"electrons_per_atom": 6.0, "centre_eV": -13.93, "lower_mark_eV": -14.0, "upper_mark_eV": -13.8}, "Mn 3d": {"electrons_per_atom": 5.4, "centre_eV": -2.43, "lower_mark_eV": -3.7, "upper_mark_eV": -0.7}, "S 3p": {"electrons_per_atom": 5.2, "centre_eV": -2.52, "lower_mark_eV": -4.0, "upper_mark_eV": -0.8}}, "shares_within_0.3_eV_of_the_valence_band_top_percent": {"S 3p": 63, "Mn 3d": 34, "the rest": 3}, "shares_within_0.3_eV_of_the_conduction_band_bottom_percent": {"Mn 3d": 70, "S 3p": 4, "the rest": 26}, "shares_of_the_highest_filled_state_percent": {"S 3p": 69, "Mn 3d": 28, "the rest": 2}, "shares_of_the_lowest_empty_state_percent": {"Mn 3d": 65, "the rest": 34}}, "structure": {"cell": {"a": 4.023, "c": 13.163}, "sites": [["K", "2a", 0, 0, 0], ["Li", "2c", 0, 0.5, 0.25], ["Mn", "2d", 0, 0.5, 0.75], ["S", "4e", 0, 0, 0.3508]], "relaxed_in": "r²SCAN", "starting_structure": "a calculated one from the Materials Project"}, "ground_state": {"method": "r²SCAN", "program": "our DFT code", "energy_above_hull_meV_per_atom": 0, "magnetic_order": "antiferromagnetic"}, "notes_on_the_results": {"notes": ["The highest energy at which K 3p holds most of the states is −13.81 eV, and the next band begins 0.90 eV above that.", "The remaining notes are on the crystal's structure and ground state.", "Without a U, the gap in r²SCAN of a compound with moments on an open d shell can be several times too narrow."]}, "run_times": {"this_property": ["Our DFT code, r²SCAN single point with density of states (10 atoms, 5×5×5 k-mesh, 1,210-point k-mesh for the density of states, spin-polarised): 54 s on 16 vCPUs (Intel Xeon)."]}}